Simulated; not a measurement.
{"formula": "Ag4Zn", "space_group": "I4/mmm", "property": "electric field gradients and quadrupole couplings", "method": {"name": "r²SCAN", "program": "dft", "known_error": "In our tests on 74 crystals, 83 quadrupole couplings of various elements lay typically 10% from the measured ones, and within 25% four times in five, though small ones can be far off."}, "notes": ["The gradients are for atoms at rest. Vzz is the tensor's principal value of largest size. A coupling is the size of eQVzz/h, for the isotope's tabulated quadrupole moment Q (Stone, IAEA, INDC(NDS)-0833, 2021). A site's number counts its element's sites in the structure's order."], "caution": "Some of these results are doubtful; see the notes after them.", "structure": {"cell": {"a": 2.887, "c": 19.915}, "sites": [["Ag", "4e", 0, 0, 0.1981], ["Ag", "4e", 0, 0, 0.407], ["Zn", "2a", 0, 0, 0]], "relaxed_in": "r²SCAN", "starting_structure": "a calculated one from the Alexandria database"}, "values": {"sites": {"Ag1": {"Vzz_1e21_V_per_m2": 0.0}, "Ag2": {"Vzz_1e21_V_per_m2": 1.51, "asymmetry": 0.0}, "Zn": {"Vzz_1e21_V_per_m2": -1.29, "asymmetry": 0.0, "Vzz_axis": "along c", "isotope": "67Zn", "quadrupole_coupling_size_MHz": 3.8, "highest_NQR_line_MHz": 1.14}}}, "ground_state": {"method": "r²SCAN", "program": "dft", "energy_above_hull_meV_per_atom": 8, "magnetic_order": "none"}, "notes_on_the_results": {"notes": ["At Zn, a coarser mesh of k-points changes the gradient by 7%.", "At Ag1, Vzz is under 0.005 in size, and is counted as zero.", "At Ag2, a coarser mesh of k-points may change the gradient by up to a quarter, or by 0.04 × 10²¹ V/m² where it is small."]}, "run_times": {"this_property": ["r²SCAN single point with electric field gradients (5 atoms, 5,400 k-points): 9 s on 16 vCPUs (AMD EPYC).", "r²SCAN single point with electric field gradients (5 atoms, 2,304 k-points): 26 s on 4 vCPUs (Intel Xeon).", "Together these used 4.1 vCPU-minutes."]}}